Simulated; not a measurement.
{"formula": "Ba2CaTe3", "space_group": "P-3m1", "property": "point defect", "of": {"defect": "Ca vacancy"}, "method": {"name": "HSE06 supercell at one k-point, with the atoms held where r²SCAN+rVV10 left them after a search in PBEsol, and corrected for its size", "program": "VASP 6.6.1, with our DFT code for the band gap and the permittivities, and pydefect 0.10.1 for the correction", "known_error": "This sort of defect wasn't checked systematically, but donors' levels deeper than 0.1 eV were 0.3 eV from measured ones on average, and anion vacancies' 0.5 eV; it binds localised holes less deeply than our study in r²SCAN, by up to 2 eV in the widest gaps."}, "notes": ["Charges from +4 to −2 were calculated, in a supercell of 48 atoms whose images lie 9.6 Å apart. There, at one mean-value k-point, away from Γ, VASP relaxed 39 defect structures with PBEsol, and then, with r²SCAN+rVV10, the best at each charge that the defect held. A relaxation stops, often at its first step in the second functional, once it is predicted to gain under 4 meV more in the first or 8 meV in the second, and that gain is counted. One that runs out of steps may have up to 50 meV left. The size correction (after Kumagai and Oba) uses a static permittivity of 11.4 to 11.5 by axis.", "The remaining notes are on the crystal's structure and ground state.", "The gap in r²SCAN+rVV10 is typically 20 to 30% too narrow, by our tests.", "With spin–orbit coupling a gap in r²SCAN+rVV10 is usually too narrow, so it needn't be nearer the real one than the gap without."], "caution": "Some of these results are doubtful; see the notes after them.", "values": {"stable_charges": null, "transition_levels": null}, "structure": {"cell": {"a": 4.797, "c": 11.804}, "sites": [["Ba", "2d", "1/3", "2/3", 0.3227], ["Ca", "1a", 0, 0, 0], ["Te", "1b", 0, 0, 0.5], ["Te", "2d", "1/3", "2/3", 0.8551]], "relaxed_in": "r²SCAN+rVV10", "starting_structure": "a calculated one from the Open Quantum Materials Database"}, "ground_state": {"method": "r²SCAN+rVV10", "program": "our DFT code", "energy_above_hull_meV_per_atom": 24, "magnetic_order": "none"}, "notes_on_the_results": {"notes": ["VASP then ran HSE06 on six of the defect's structures and on the perfect cell, with the atoms held. Those are the states that were stable in r²SCAN or might become so, and the hybrid hasn't tested any other charge. The valence-band top is the perfect cell's highest level, moved by r²SCAN's step from its k-point to the true top, and the gap of 2.2 eV is HSE06's by our DFT code. These values leave out spin–orbit coupling, which narrows the ground state's gap by 0.24 eV.", "Its levels in HSE06 aren't settled, since not every run finished soundly.", "Counting from the valence-band top, the study from r²SCAN+rVV10's energies, in the same gap, has (+2/−1) at 0.46 eV; (−1/−2) at 0.81 eV. That study's energy at a charge of −1 isn't plain r²SCAN's, whose self-interaction tends to spread a carrier. The trapped hole's energy is taken from its orbital, as calculated in the same structure without that carrier.", "These further numbers aren't settled. By HSE06's own states, at +2, +1, 0, −1 and −2, the metastable (−1/−2) lies 0.55 eV above the valence-band top, (+2/0) lies 0.62 eV above the valence-band top and (0/−2) lies 0.62 eV above the valence-band top."]}, "run_times": {"this_property": ["Our DFT code, r²SCAN single point, 2 runs (6 atoms): 6 s (50 k-points) and 13 s (243 k-points) on 4 vCPUs (AMD EPYC).", "Our DFT code, r²SCAN single point with band energies, 2 runs (6 atoms, 50 k-points): 10 s (bands at 20 k-points) and 15 s (bands at 52 k-points) on 4 vCPUs (AMD EPYC).", "Our DFT code, HSE06 single point with band energies (6 atoms, 50 k-points, bands at 1 k-point): 29 s on 16 vCPUs (AMD EPYC).", "Our DFT code, r²SCAN single point with band energies (6 atoms, 72 k-points, bands at 4 k-points): 6 s on 4 vCPUs (AMD EPYC).", "Our DFT code, r²SCAN DFPT Γ-point phonons, permittivity and Born charges with their ground state (6 atoms, 72 k-points, further k-points of its own for the field's response): 21 s on 16 vCPUs (AMD EPYC).", "pydefect, finite-size charge corrections, 50 runs: 2 to 4 s each on 4 vCPUs, summing to 2.0 min.", "Its runs, timed or not, include those on the perfect crystal, and the semilocal search for the defect's structures."]}}